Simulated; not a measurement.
{"formula": "Zn3P2", "space_group": "P4_2/nmc", "property": "sound speeds, the Debye temperature, and rough estimates of the thermal conductivity", "method": {"name": "Christoffel's equation for sound, starting from the crystal as relaxed in rVV10", "program": "VASP 6.6.1", "in_general": "The elastic constants, from strained cells in the ground state's own method, give the speeds and the Debye temperature. Cahill's model gives the conductivity of a glass, and Slack's formula a rough one for the crystal, with no scattering calculated and the anharmonicity guessed from Poisson's ratio. In our test on 51 measured crystals, with r²SCAN's elastic constants, Slack's was typically off by a factor of 2.6, either way. The ground state's own program gives the stresses. Our own scripts fit the elastic constants to them, and apply the published formulas."}, "caution": "Some of these results are doubtful; see the notes after them.", "structure": {"origin_choice": 2, "cell": {"a": 8.174, "c": 11.543}, "sites": [["Zn", "8g", 0.25, 0.0392, 0.1393], ["Zn", "8g", 0.25, 0.5035, 0.4054], ["Zn", "8g", 0.25, 0.5383, 0.852], ["P", "4c", 0.75, 0.25, 0.0076], ["P", "4d", 0.25, 0.25, 0.4989], ["P", "8f", 0.0052, 0.9948, 0.25]], "relaxed_in": "rVV10", "starting_structure": "a measured one from the Crystallography Open Database"}, "values": {"longitudinal_sound_speed_of_a_polycrystal_in_km/s": null, "shear_sound_speed_of_a_polycrystal_in_km/s": null, "Debye_mean_of_the_sound_speeds_in_km/s": null, "highest_sound_speed_in_any_direction_in_km/s": null, "lowest_sound_speed_in_any_direction_in_km/s": null, "acoustic_impedance_of_a_polycrystal_in_MRayl": null, "Debye_temperature_from_the_elastic_constants_in_K": null, "least_lattice_thermal_conductivity_at_300_K_by_Cahill's_model_in_W/(m_K)": null, "lattice_thermal_conductivity_at_300_K_by_Slack's_formula_in_W/(m_K)": null}, "notes_on_the_results": {"notes": ["Sound, from the elastic constants by VASP's rVV10: there are no speeds to give.", "Stiffness: a strain of about 1% moves atoms by up to 0.20 Å, too far for the stresses to be taken as linear in it, so there are no reliable elastic constants. The crystal is very soft along that motion, or unstable. Atoms of the site Zn2 move furthest, one of them roughly along a, under the strain ε₂ = −1%, ε₅ = +1.5% (x along a and y in the plane of a and b).", "A linear fit to the stresses all the same gives, in GPa, C₁₁ = 112, C₁₂ = 26.8, C₁₃ = 41.1, C₃₃ = 85.9, C₄₄ = 22.6, C₆₆ = 22.8 (atoms relaxed under strains of about 1%, x along a and y in the plane of a and b). Hill's mean of those gives a bulk modulus of 58.5 GPa and a shear modulus of 26.1 GPa. These numbers may be far off, and don't count as results."]}, "run_times": {"this_calculation": ["The learned potential PET-OMat, finite-difference Hessian to precondition DFT's relaxation, 4 runs (40 atoms): 11 to 15 s each on 4 vCPUs (Intel Xeon), summing to 54 s.", "VASP, rVV10 relaxation in a fixed cell for the elastic constants, 4 runs (40 atoms, 245 k-points): from 42 min (3 steps) to 4.2 h (12 steps) on 32 vCPUs, summing to 9.4 h.", "Together these used 301 vCPU-hours."]}}